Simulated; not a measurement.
{"formula": "SrCa2Ga2", "space_group": "P4/mbm", "property": "Bader charges", "method": {"name": "r²SCAN, with Bader's analysis of the density", "program": "our DFT code", "known_error": "In our tests on over 100 crystals, our DFT code's and VASP's mean charges of an element differed by 0.01 e in the median, and by about 0.3 e at most, in perchlorates, where our DFT code's match a calculation with all the electrons."}, "notes": ["A Bader charge is not an oxidation state: in a salt it's usually smaller, and in an alloy it also counts how the atoms share the space.", "Our own script averages the atoms' charges, and gives any maximum of the density on a bond between two like atoms of a non-metal or metalloid to those atoms.", "Electrons between the atoms, as in an electride, count as an atom's unless the density has a maximum there."], "structure": {"cell": {"a": 8.348, "c": 4.306}, "sites": [["Sr", "2a", 0, 0, 0], ["Ca", "4h", 0.1728, 0.6728, 0.5], ["Ga", "4g", 0.3893, 0.8893, 0]], "relaxed_in": "r²SCAN", "starting_structure": "a calculated one from the Alexandria database"}, "values": {"mean_charges_e": {"Sr": 0.82, "Ca": 1.3, "Ga": -1.71}, "mean_basin_volumes_Å3": {"Sr": 29.9, "Ca": 17.2, "Ga": 42.8}}, "ground_state": {"method": "r²SCAN", "program": "our DFT code", "energy_above_hull_meV_per_atom": 82, "magnetic_order": "none"}, "run_times": {"this_property": ["Our DFT code, r²SCAN single point with Bader charges (10 atoms, 300 k-points): 19 s on 4 vCPUs (Intel Xeon)."]}}